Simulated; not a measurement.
{"formula": "PdCu5Au6", "space_group": "Cmmm", "property": "plasma frequency and Fermi velocity", "method": {"name": "r²SCAN", "program": "The DFT code and BoltzTraP2 26.3.1", "known_error": "In our tests on 28 metals, its plasma frequencies missed the measured ones by 13% in the median and were mostly too high, most of all in the magnets Fe and FeSn, at 1.7 and 2.6 times the measured."}, "notes": ["BoltzTraP2 interpolated the bands from 3474 irreducible k-points. The sums over the Fermi surface are at 300 K, without spin–orbit coupling. The plasma frequency is Drude's, unscreened. All electrons are taken to have one mean free path λ, which isn't calculated. Correlations that make electrons heavier are left out."], "values": {"plasma_frequency_eV": 6.94, "rms_fermi_velocity_1e5_m_per_s": 9.77, "resistivity_times_mean_free_path_1e-16_ohm_m2": 10.5, "lowest_plasma_frequency_eV": 6.92, "highest_plasma_frequency_eV": 6.98, "resistivity_times_mean_free_path_along_best_axis_1e-16_ohm_m2": 10.1, "resistivity_times_mean_free_path_along_worst_axis_1e-16_ohm_m2": 11.0}, "structure": {"cell": {"a": 4.023, "b": 12.057, "c": 7.341}, "sites": [["Pd", "2a", 0, 0, 0], ["Cu", "2d", 0, 0, 0.5], ["Cu", "4i", 0, 0.3353, 0], ["Cu", "4j", 0, 0.3321, 0.5], ["Au", "4l", 0, 0.5, 0.2633], ["Au", "8n", 0, 0.1689, 0.2534]], "relaxed_in": "r²SCAN", "starting_structure": "a calculated one from the Alexandria database"}, "ground_state": {"method": "r²SCAN", "program": "dft", "energy_above_hull_meV_per_atom": 8, "magnetic_order": "none"}, "notes_on_the_results": {"notes": ["The plasma frequency is 6.98 eV along b, 6.93 along a and 6.92 along c, with a root mean square of 6.94. On their own k-mesh, these sums have 0.29 states per eV and atom at the Fermi level.", "The resistivity times λ is 10.1 × 10⁻¹⁶ Ω m² along b, 10.6 along a and 11.0 along c, with a harmonic mean of 10.5."]}, "run_times": {"this_property": ["r²SCAN single point with band energies, 14 runs (12 atoms, 240 k-points): from 16 s (bands at 83 k-points) to 46 s (bands at 663 k-points) on 16 vCPUs, summing to 7.1 min.", "BoltzTraP2, band interpolation and Boltzmann transport, 4 runs (12 atoms, 7 bands): from 9 s (83 irreducible k-points) to 14 s (1,326 irreducible k-points) on 4 vCPUs, summing to 45 s.", "BoltzTraP2, band interpolation and Boltzmann transport (12 atoms, 7 bands, 3,474 irreducible k-points): 47 s on 32 vCPUs (Intel Xeon).", "Together these used 2.4 vCPU-hours."]}}